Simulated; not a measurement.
{"formula": "ZrNbNi2Ge4", "space_group": "P4mm", "property": "magnetic ground state among collinear orders", "method": {"name": "r²SCAN", "program": "dft", "known_error": "On metals of V to Ni other than oxides and halides in our tests, it told rightly whether a magnet has a net moment or is an antiferromagnet in 82 of 96, made strong magnets' net moments 14% too large on average, and gave moments to 13 of 22 that have no magnetic order. Its competing phases and elements may have used any of our builds. Put on one zero, their energies agreed within 0.13 meV per atom in nine of ten, but about one magnetic run in fifty ended in another state."}, "notes": ["The moments are spins alone, and a site's is that within a sphere whose radius is about 0.4 of its atom's shortest bond.", "Moments that are too large can reverse the polarisation's sign, as they do in iron.", "In our tests r²SCAN made most magnetic metals' net moments too large, a few by over half. A weak moment can be several times too large, and even a large one may not be real."], "caution": "Some of these results are doubtful; see the notes after them.", "values": {"magnetic_order": "ferromagnetic", "kind_of_order_is_decided_in_this_method": false, "net_moment_μB_per_formula_unit": 1.34, "magnetisation_T": 0.13, "site_moments_μB": {"Zr": 0.13, "Nb": 0.09, "Ni": 0.51}, "spin_polarisation_at_fermi_level_percent": -8, "list_of_orders": [{"order": "spins opposed in none of the Ni–Ni pairs at 2.62 Å and half at 9.01 Å", "energy_meV_per_magnetic_atom": -0.3}, {"order": "spins opposed in none of the Ni–Ni pairs at 2.62 Å and all at 9.01 Å", "energy_meV_per_magnetic_atom": -0.1}, {"order": "parallel spins", "energy_meV_per_magnetic_atom": 0}, {"order": "spins opposed in 1/4 of the Ni–Ni pairs at 2.62 Å and none at 9.01 Å (0.4 μB on Ni)", "energy_meV_per_magnetic_atom": 32}]}, "structure": {"cell": {"a": 3.708, "c": 9.011}, "sites": [["Zr", "1a", 0, 0, 0], ["Nb", "1b", 0.5, 0.5, 0.472], ["Ni", "2c", 0.5, 0, 0.7295], ["Ge", "1a", 0, 0, 0.5632], ["Ge", "1b", 0.5, 0.5, 0.8916], ["Ge", "2c", 0.5, 0, 0.2431]], "relaxed_in": "r²SCAN", "starting_structure": "a calculated one from the Open Quantum Materials Database"}, "ground_state": {"method": "r²SCAN", "program": "dft", "energy_above_hull_meV_per_atom": 39}, "notes_on_the_results": {"notes": ["By their coarse meshes of k-points, the list's energies can be several meV off.", "The polarisation is averaged over about 0.1 eV, and is negative since it favours the minority spin.", "The magnetic order is undecided, since the lowest states are too close to rank with confidence. One of them has opposed spins and no net moment, and the values are for another.", "This is the lowest state found from 11 collinear starts. The list's distances and energies, per Ni, are from rougher runs with fewer k-points, on the structure relaxed from parallel spins. With the full k-points, and relaxed only where that promised a gain, the best other state lies 0.9 meV per Ni higher. The list leaves out further states, from +41 up."]}}